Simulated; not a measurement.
{"series": "Decomposition of Ru(L)4 in the gas", "what_changes": "the ligand L", "about": "These values are gathered from the members' own records, and the series may have further members that aren't given here. A pair of members is compared in the methods that have both. The methods disagree on it if two put it in opposite orders, each by more than any stated margin, and it's otherwise too close to tell if one is within that margin. Signs are counted likewise. A percentage is null where the mean size is within the margin. Agreement between methods doesn't show that they're right.", "quantities": [{"quantity": "log10 of the forward rate per second of the first step of decomposition, or of a ceiling on it, at 300 °C", "methods_and_checks": ["Single points in Gaussian bases in the DFT code, on PBE0-D3(BJ) structures, for the single steps that a search with the learned potential OrbMol-v2 found likeliest. Saddles have transition-state theory's rates, and bonds that break without one a ceiling, from rejoining at every collision. The rates are for 10 Pa of the vapour in 100 Pa of N2, and are forward ones alone, so less is lost where the products rejoin. Surfaces, chains and routes of several steps aren't counted, and can be far faster. Against 5 measured rates of silanes' and aluminium alkyls' eliminations at high pressure, the rates were off by a mean factor of 18.1 in ωB97M-V, 19.8 in PBE0-D3(BJ) and 86.0 in r²SCAN-D4. As free-energy barriers, in ωB97M-V, 8 differences between them of over 0.2 eV (0.68 on average) were 29% off, and 100% had the right sign. So ωB97M-V missed our pass mark (tenfold, with differences under 50% off and 85% right in sign). No transition metal's rate was checked, nor the slowing at low pressure."], "members": [{"member": "Ru(CO)4", "note": "In ωB97M-V at 300 °C the fastest is Ru3(CO)12 → Ru3(CO)11 + CO, which has only a ceiling. Each channel is weighted by the share of the formula units that are in its reactant. Its own record has doubts.", "ωB97M-V": 1.8, "PBE0-D3(BJ)": 3.7, "r²SCAN-D4": 4.1, "ωB97M(2)": 2.4}, {"member": "RuCl4", "note": "In ωB97M-V at 300 °C the fastest is RuCl4 → RuCl3 + Cl, which has only a ceiling. Each channel is weighted by the share of the formula units that are in its reactant. Its own record has doubts.", "ωB97M-V": -6.2, "PBE0-D3(BJ)": -6.5, "r²SCAN-D4": -7.9, "ωB97M(2)": -8.1, "CCSD(T)": -5.9}, {"member": "RuF4", "note": "In ωB97M-V at 300 °C the fastest is RuF4 → RuF3 + F, which has only a ceiling. It's for single molecules, with no oligomer counted.", "ωB97M-V": -13.8, "PBE0-D3(BJ)": -15.3, "r²SCAN-D4": -19.2, "ωB97M(2)": -14.9, "CCSD(T)": -15.1}, {"member": "RuO4", "note": "In ωB97M-V at 300 °C the fastest is RuO4 → RuO3 + O, which has only a ceiling. It's for single molecules, with no oligomer counted. Its own record has doubts.", "ωB97M-V": -14.3, "PBE0-D3(BJ)": -18.4, "r²SCAN-D4": -25.0, "ωB97M(2)": -20.3, "CCSD(T)": -18.3}], "agreement": {"margin": 0.5, "all methods": {"on_each_member's_sign": {"agree": 4, "disagree": 0}, "on_each_pair's_order": {"agree": 5, "disagree": 0, "too_close_to_tell": 1}}, "PBE0-D3(BJ) against ωB97M-V": {"on_each_member's_sign": {"agree": 4, "disagree": 0}, "on_each_pair's_order": {"agree": 5, "disagree": 0, "too_close_to_tell": 1}, "mean_difference": -1.0, "mean_absolute_difference_as_percent_of_the_mean_size": 21.6, "mean_absolute_difference_in_changes_between_members_as_percent_of_their_mean_size": 34.3}, "r²SCAN-D4 against ωB97M-V": {"on_each_member's_sign": {"agree": 4, "disagree": 0}, "on_each_pair's_order": {"agree": 5, "disagree": 0, "too_close_to_tell": 1}, "mean_difference": -3.87, "mean_absolute_difference_as_percent_of_the_mean_size": 55.7, "mean_absolute_difference_in_changes_between_members_as_percent_of_their_mean_size": 76.4}, "ωB97M(2) against ωB97M-V": {"on_each_member's_sign": {"agree": 4, "disagree": 0}, "on_each_pair's_order": {"agree": 5, "disagree": 0, "too_close_to_tell": 1}, "mean_difference": -2.1, "mean_absolute_difference_as_percent_of_the_mean_size": 26.6, "mean_absolute_difference_in_changes_between_members_as_percent_of_their_mean_size": 36.9}, "CCSD(T) against ωB97M-V": {"on_each_member's_sign": {"agree": 3, "disagree": 0}, "on_each_pair's_order": {"agree": 2, "disagree": 0, "too_close_to_tell": 1}, "mean_difference": -1.67, "mean_absolute_difference_as_percent_of_the_mean_size": 16.3, "mean_absolute_difference_in_changes_between_members_as_percent_of_their_mean_size": 53.1}}}]}